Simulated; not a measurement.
{"formula": "Cs2RbPbF6", "space_group": "R-3m", "property": "electric field gradients and quadrupole couplings", "method": {"name": "r²SCAN", "program": "dft", "known_error": "In our tests on 74 crystals, 83 quadrupole couplings of various elements lay typically 10% from the measured ones, and within 25% four times in five, though small ones can be far off."}, "notes": ["The gradients are for atoms at rest. Vzz is the tensor's principal value of largest size. A coupling is the size of eQVzz/h, for the isotope's tabulated quadrupole moment Q (Stone, IAEA, INDC(NDS)-0833, 2021). A site's number counts its element's sites in the structure's order.", "Spin–orbit coupling is left out, which can move the gradients at and beside Pb. In our tests it moved some heavy elements' by next to nothing, and Bi's in Bi₂Se₃ by over half.", "We haven't compared a gradient at Pb1 and Pb2 with measurement, so the known error doesn't cover it.", "The remaining notes are on the crystal's structure and ground state.", "The gap of a halide in r²SCAN is typically 25 to 35% too narrow, by our tests."], "values": {"sites": {"Cs1": {"Vzz_1e21_V_per_m2": -0.52, "asymmetry": 0.0, "isotope": "133Cs", "quadrupole_coupling_size_MHz": 0.043, "highest_NQR_line_MHz": 0.009}, "Cs2": {"Vzz_1e21_V_per_m2": -5.98, "asymmetry": 0.0, "isotope": "133Cs", "quadrupole_coupling_size_MHz": 0.496, "highest_NQR_line_MHz": 0.106}, "Rb": {"Vzz_1e21_V_per_m2": -1.45, "asymmetry": 0.0, "Vzz_axis": "along c", "isotope": "87Rb", "quadrupole_coupling_size_MHz": 4.67, "highest_NQR_line_MHz": 2.33}, "Pb1": {"Vzz_1e21_V_per_m2": -2.42, "asymmetry": 0.0}, "Pb2": {"Vzz_1e21_V_per_m2": -1.26, "asymmetry": 0.0}, "F1": {"Vzz_1e21_V_per_m2": 12.5, "asymmetry": 0.04}, "F2": {"Vzz_1e21_V_per_m2": 1.95, "asymmetry": 0.51}}}, "structure": {"cell": {"a": 6.893, "c": 35.637}, "sites": [["Cs", "6c", 0, 0, 0.1429], ["Cs", "6c", 0, 0, 0.2647], ["Rb", "6c", 0, 0, 0.4046], ["Pb", "3a", 0, 0, 0], ["Pb", "3b", 0, 0, 0.5], ["F", "18h", 0.1405, 0.8595, 0.0341], ["F", "18h", 0.1651, 0.8349, 0.4595]], "relaxed_in": "r²SCAN", "starting_structure": "a calculated one from the Alexandria database"}, "ground_state": {"method": "r²SCAN", "program": "dft", "energy_above_hull_meV_per_atom": 40, "magnetic_order": "none"}, "run_times": {"this_property": ["r²SCAN single point with electric field gradients (20 atoms, 108 k-points): 23 s on 4 vCPUs (Intel Xeon)."]}}